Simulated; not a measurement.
{"formula": "La4O4SeS2", "space_group": "Amm2", "property": "Raman spectrum", "method": {"name": "harmonic modes at Γ, from force constants, Born charges and Raman tensors by perturbation theory in r²SCAN, with Placzek's formula for a powder's areas at 532 nm and 300 K, off resonance", "program": "The DFT code, with our own scripts for the modes, their symmetries and their areas", "known_error": "In our tests on 40 insulators, half of 110 measured Raman lines were met within 1.4%, and nine in ten within 7%; the line of largest area was the one that is measured strongest in 8 of 10 crystals (whose spectra we took from memory), and no efficiency was set against a measured one."}, "notes": ["Strongest means of largest area. Widths aren't calculated, and a narrow line may stand taller.", "Only a few kinds of bond are examined in naming a mode's motion, so it may also stretch others.", "Stability away from Γ wasn't calculated.", "The remaining notes are on the crystal's structure and ground state.", "The gap in r²SCAN is typically 20 to 30% too narrow, by our tests."], "caution": "Some of these results are doubtful; see the notes after them.", "structure": {"cell": {"a": 8.531, "b": 4.068, "c": 13.026}, "sites": [["La", "2a", 0, 0, 0], ["La", "2b", 0.5, 0, 0.011], ["La", "4c", 0.2392, 0, 0.6866], ["O", "2a", 0, 0, 0.5892], ["O", "2b", 0.5, 0, 0.6118], ["O", "4c", 0.246, 0, 0.0866], ["Se", "2a", 0, 0, 0.3113], ["S", "4c", 0.3735, 0, 0.3504]], "relaxed_in": "r²SCAN", "starting_structure": "a calculated one, made by putting other elements into a structure from the Materials Project or the Crystallography Open Database and relaxing it with the learned potential PET-OMat"}, "values": {"lines_allowed_by_symmetry": 30, "strongest_line_cm-1": 394, "strongest_line_percent_of_area": 84, "strongest_line_efficiency_1e-9_per_cm_per_sr": 17000, "total_efficiency_1e-9_per_cm_per_sr": 21000, "lines": [{"frequency_cm-1": 62, "symmetry": "B1", "area_percent_of_strongest": "<1", "kinetic_energy_and_motion": "S 36%, Se 35%, La 25%"}, {"frequency_cm-1": 85, "symmetry": "B2", "area_percent_of_strongest": "<1", "kinetic_energy_and_motion": "La 47%, Se 42%"}, {"frequency_cm-1": 97, "symmetry": "A1", "area_percent_of_strongest": 11, "kinetic_energy_and_motion": "La 70%, Se 19%"}, {"frequency_cm-1": 100, "symmetry": "B1", "area_percent_of_strongest": "<1", "kinetic_energy_and_motion": "La 86%"}, {"frequency_cm-1": 100, "symmetry": "A2", "area_percent_of_strongest": "<1", "kinetic_energy_and_motion": "La 96%"}, {"frequency_cm-1": 112, "symmetry": "B2", "area_percent_of_strongest": "<1", "kinetic_energy_and_motion": "La 50%, Se 46%"}, {"frequency_cm-1": 124, "symmetry": "B2", "area_percent_of_strongest": "<1", "kinetic_energy_and_motion": "La 99%"}, {"frequency_cm-1": 129, "symmetry": "B1", "area_percent_of_strongest": "<1", "kinetic_energy_and_motion": "La 94%"}, {"frequency_cm-1": 133, "symmetry": "B1", "area_percent_of_strongest": "<1", "kinetic_energy_and_motion": "S 50%, Se 41%"}, {"frequency_cm-1": 134, "symmetry": "A1", "area_percent_of_strongest": "<1", "kinetic_energy_and_motion": "Se 67%, La 32%"}, {"frequency_cm-1": 154, "symmetry": "B2", "area_percent_of_strongest": "<1", "kinetic_energy_and_motion": "S 79%, La 21%"}, {"frequency_cm-1": 163, "symmetry": "A1", "area_percent_of_strongest": "<1", "kinetic_energy_and_motion": "S 57%, La 39%"}, {"frequency_cm-1": 180, "symmetry": "B1", "area_percent_of_strongest": "<1", "kinetic_energy_and_motion": "La 84%"}, {"frequency_cm-1": 192, "symmetry": "A1", "area_percent_of_strongest": "<1", "kinetic_energy_and_motion": "La 74%, S 23%"}, {"frequency_cm-1": 199, "symmetry": "A1", "area_percent_of_strongest": "<1", "kinetic_energy_and_motion": "La 98%"}, {"frequency_cm-1": 209, "symmetry": "A2", "area_percent_of_strongest": "<1", "kinetic_energy_and_motion": "S 97%"}, {"frequency_cm-1": 232, "symmetry": "B1", "area_percent_of_strongest": "<1", "kinetic_energy_and_motion": "S 82%"}, {"frequency_cm-1": 284, "symmetry": "B2", "area_percent_of_strongest": "<1", "kinetic_energy_and_motion": "O 92%"}, {"frequency_cm-1": 288, "symmetry": "B1", "area_percent_of_strongest": "<1", "kinetic_energy_and_motion": "O 85%"}, {"frequency_cm-1": 294, "symmetry": "A1", "area_percent_of_strongest": "<1", "kinetic_energy_and_motion": "O 99%"}, {"frequency_cm-1": 311, "symmetry": "B1", "area_percent_of_strongest": "<1", "kinetic_energy_and_motion": "O 95%"}, {"frequency_cm-1": 317, "symmetry": "A1", "area_percent_of_strongest": "<1", "kinetic_energy_and_motion": "O 94%"}, {"frequency_cm-1": 334, "symmetry": "A2", "area_percent_of_strongest": "<1", "kinetic_energy_and_motion": "O 99%"}, {"frequency_cm-1": 351, "symmetry": "B2", "area_percent_of_strongest": "<1", "kinetic_energy_and_motion": "O 98%"}, {"frequency_cm-1": 394, "symmetry": "A1", "area_percent_of_strongest": 100, "kinetic_energy_and_motion": "S 97%; stretches S–S"}, {"frequency_cm-1": 413, "symmetry": "B1", "area_percent_of_strongest": "<1", "kinetic_energy_and_motion": "O 100%"}, {"frequency_cm-1": 416, "symmetry": "B2", "area_percent_of_strongest": 2, "kinetic_energy_and_motion": "O 99%"}, {"frequency_cm-1": 420, "symmetry": "A1", "area_percent_of_strongest": 1, "kinetic_energy_and_motion": "O 89%"}, {"frequency_cm-1": 446, "symmetry": "B1", "area_percent_of_strongest": "<1", "kinetic_energy_and_motion": "O 95%"}, {"frequency_cm-1": 491, "symmetry": "A1", "area_percent_of_strongest": "<1", "kinetic_energy_and_motion": "O 96%"}], "optical_modes_by_where_symmetry_allows_them": {"Raman": "3A2", "Raman and infrared": "10A1 + 10B1 + 7B2"}, "mean_electronic_permittivity": 5.62}, "ground_state": {"method": "r²SCAN", "program": "dft", "energy_above_hull_meV_per_atom": 2, "magnetic_order": "none"}, "notes_on_the_results": {"notes": ["In the vibration at 394 cm⁻¹, with the largest move of an atom taken as 0.1 Å, the first-order changes of length include +0.20 Å for S–S (2.16 Å long) and −0.04 to +0.04 Å for La–S (3.11 to 3.16 Å long).", "For the three strongest lines, the sites with at least 15% of the kinetic energy are: S (97%) in the A1 line at 394 cm⁻¹; La2 (33%), La1 (21%), Se (19%) and La3 (16%) in the A1 line at 97 cm⁻¹; O1 (72%) and O3 (24%) in the B2 line at 416 cm⁻¹. An element's sites are numbered in the structure's order.", "With a least direct gap of only 2.54 eV in r²SCAN, the Raman strengths are rough, and in our test a gap of 1.2 eV gave ZnO the wrong strongest line. They grow fast as a gap narrows, so any error in the gap shows in them, and a laser of 2.33 eV that is near the real gap, or above it, gives other strengths, by resonance.", "Polar modes are given at their transverse frequencies, with only the Raman area that is scattered within about 15 cm⁻¹ of those. Their longitudinal and oblique waves scatter at other frequencies, up to 515 cm⁻¹, and are left out of the lines, the total and the shares."]}, "run_times": {"this_property": ["r²SCAN DFPT Γ-point phonons, permittivity and Born charges with their ground state (11 atoms, 80 k-points, 300-point k-mesh for the density and further k-points of its own for the field's response): 3.6 min on 4 vCPUs (AMD EPYC).", "r²SCAN DFPT Raman tensors and χ⁽²⁾ with their ground state (11 atoms, 108 k-points, 256-point k-mesh for the density and further k-points of its own for the field's response): 7.9 min on 16 vCPUs (AMD EPYC).", "Together these used 2.4 vCPU-hours."]}}